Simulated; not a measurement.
{"formula": "MgInGaSe4", "space_group": "I-4", "property": "Raman spectrum", "method": {"name": "harmonic modes at Γ, from force constants by displacements in r²SCAN+rVV10, and Born charges and Raman tensors by perturbation theory in r²SCAN, with Placzek's formula for a powder's areas at 532 nm and 300 K, off resonance", "program": "The DFT code, with our own scripts for the modes, their symmetries and their areas", "known_error": "In our tests on 40 insulators, half of 110 measured Raman lines were met within 1.4%, and nine in ten within 7%; the line of largest area was the one that is measured strongest in 8 of 10 crystals (whose spectra we took from memory), and no efficiency was set against a measured one."}, "notes": ["Strongest means of largest area. Widths aren't calculated, and a narrow line may stand taller.", "Only a few kinds of bond are examined in naming a mode's motion, so it may also stretch others.", "Stability away from Γ wasn't calculated.", "The remaining notes are on the crystal's structure and ground state.", "The gap in r²SCAN+rVV10 is typically 20 to 30% too narrow, by our tests."], "caution": "Some of these results are doubtful; see the notes after them.", "values": {"lines_allowed_by_symmetry": 13, "strongest_line_cm-1": 128, "strongest_line_percent_of_area": 46, "strongest_line_efficiency_1e-9_per_cm_per_sr": 1900, "total_efficiency_1e-9_per_cm_per_sr": 4200, "lines": [{"frequency_cm-1": 71, "symmetry": "E", "area_percent_of_strongest": 48, "kinetic_energy_and_motion": "Se 65%, In 25%"}, {"frequency_cm-1": 85, "symmetry": "B", "area_percent_of_strongest": 9, "kinetic_energy_and_motion": "Se 48%, In 37%"}, {"frequency_cm-1": 98, "symmetry": "E", "area_percent_of_strongest": 6, "kinetic_energy_and_motion": "Se 59%, Ga 18%"}, {"frequency_cm-1": 115, "symmetry": "B", "area_percent_of_strongest": 4, "kinetic_energy_and_motion": "Se 63%, Ga 35%"}, {"frequency_cm-1": 128, "symmetry": "A", "area_percent_of_strongest": 100, "kinetic_energy_and_motion": "Se 100%"}, {"frequency_cm-1": 177, "symmetry": "A", "area_percent_of_strongest": 37, "kinetic_energy_and_motion": "Se 100%"}, {"frequency_cm-1": 199, "symmetry": "A", "area_percent_of_strongest": "<1", "kinetic_energy_and_motion": "Se 100%"}, {"frequency_cm-1": 207, "symmetry": "E", "area_percent_of_strongest": 6, "kinetic_energy_and_motion": "Se 58%, In 39%"}, {"frequency_cm-1": 215, "symmetry": "B", "area_percent_of_strongest": 2, "kinetic_energy_and_motion": "Se 62%, Ga 27%; stretches Ga–Se"}, {"frequency_cm-1": 220, "symmetry": "B", "area_percent_of_strongest": 2, "kinetic_energy_and_motion": "Se 47%, In 28%, Ga 24%"}, {"frequency_cm-1": 249, "symmetry": "E", "area_percent_of_strongest": "<1", "kinetic_energy_and_motion": "Ga 60%, Se 39%; stretches Ga–Se"}, {"frequency_cm-1": 273, "symmetry": "E", "area_percent_of_strongest": 1, "kinetic_energy_and_motion": "Mg 82%, Se 18%; stretches Mg–Se"}, {"frequency_cm-1": 295, "symmetry": "B", "area_percent_of_strongest": "<1", "kinetic_energy_and_motion": "Mg 79%, Se 20%; stretches Mg–Se"}], "optical_modes_by_where_symmetry_allows_them": {"Raman": "3A", "Raman and infrared": "5B + 5E"}, "mean_electronic_permittivity": 5.8}, "structure": {"cell": {"a": 5.873, "c": 10.936}, "sites": [["Mg", "2a", 0, 0, 0], ["In", "2b", 0, 0, 0.5], ["Ga", "2c", 0, 0.5, 0.25], ["Se", "8g", 0.2461, 0.2509, 0.8594]], "relaxed_in": "r²SCAN+rVV10", "starting_structure": "a calculated one from the Alexandria database"}, "ground_state": {"method": "r²SCAN+rVV10", "program": "dft", "energy_above_hull_meV_per_atom": 7, "magnetic_order": "none"}, "notes_on_the_results": {"notes": ["In the vibration at 128 cm⁻¹, with the largest move of an atom taken as 0.1 Å, the first-order changes of length include +0.03 Å for Ga–Se (2.41 Å long), +0.05 Å for Mg–Se (2.57 Å long) and +0.02 Å for In–Se (2.59 Å long).", "With a least direct gap of only 2.22 eV in r²SCAN+rVV10, the Raman strengths are rough, and in our test a gap of 1.2 eV gave ZnO the wrong strongest line. They grow fast as a gap narrows, so any error in the gap shows in them, and a laser of 2.33 eV that is near the real gap, or above it, gives other strengths, by resonance.", "Polar modes are given at their transverse frequencies, with only the Raman area that is scattered within about 15 cm⁻¹ of those. Their longitudinal and oblique waves scatter at other frequencies, up to 312 cm⁻¹, and are left out of the lines, the total and the shares."]}, "run_times": {"this_property": ["r²SCAN+rVV10 finite-difference Γ-point phonons with their ground state (7 atoms, 75 k-points): 27 s on 16 vCPUs (AMD EPYC).", "r²SCAN DFPT permittivity and Born charges with their ground state (7 atoms, 75 k-points, further k-points of its own for the field's response): 22 s on 16 vCPUs (AMD EPYC).", "r²SCAN DFPT Raman tensors and χ⁽²⁾ with their ground state (7 atoms, 4×4×4 k-mesh, 6×6×6 k-mesh for the density and further k-points of its own for the field's response): 4.0 min on 16 vCPUs (Intel Xeon).", "Together these used 77 vCPU-minutes."]}}